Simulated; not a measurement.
{"property": "capture of carriers at a defect's level", "host": "3C-SiC", "formula": "SiC", "space_group": "F-43m", "defect": "Be on a site of Si", "symbol": "Be_Si", "level": "(0/-1)", "series": ["Capture at the levels of Be_Si in 3C-SiC", "Capture at the (0/-1) level of Be_Si in 3C-SiC, alone and with a neighbouring defect", "Capture at the (0/-1) level of defects on a site of Si in 3C-SiC", "Capture at the (0/-1) level of Be on a group-IV site, in several hosts"], "method": "Every value is calculated by DFT, and not measured, in our plane-wave PAW DFT code. Each is under its method's name: the screened hybrid HSE06; DD-r²SCAN, which is r²SCAN with a share of 1/ε∞ = 0.153 of unscreened exact exchange; the middle-range hybrid HISS; or plain r²SCAN, whose gap is too narrow. The cell has 216 sites, on r²SCAN's lattice, with a shifted 2×2×2 k-mesh and smooth cutoffs centred on 390 eV (HSE06, DD-r²SCAN, HISS and r²SCAN). Each charge's start came from a search of many sites, shapes and spins in r²SCAN and HSE06, on an earlier build. HSE06 relaxed those starts. To find two states that a downhill path joins, one charge's structure is then given the other charge and relaxed. Each method relaxed both states at those spins, and followed each along the line through the minima, with closed shells kept unpolarised. Lower electronic states were searched for at both minima's structures, and not at the other points. The points take a looser SCF tolerance than the default, which moved a test's energy by under 0.2 meV. Where the carrier leaves its orbital on the defect, the difference of the two curves is extended as a straight line. Levels have Kumagai and Oba's correction (Phys. Rev. B 89, 195205), and count from that method's own band edges. The ions beyond the cell are added, as a second vibration that a point charge displaces, to the relaxation energies, Huang–Rhys factors, light, barriers and cross-sections. Cross-sections follow Alkauskas, Yan and Van de Walle (Phys. Rev. B 90, 075202), on each method's anharmonic curves. All take HSE06's electron–phonon coupling with the bands within 26 meV of the edge, uncorrected for the cell's charge, and a point charge's Sommerfeld factor at HSE06's harmonic mean mass. That analysis is by our own code. There is no spin–orbit coupling, dispersion term, vibrational entropy or narrowing of the gap by vibrations.", "lab_check": {"result": "This kind missed most of the marks that were set before it was compared with measurements. Only its levels passed. The figures are HSE06's, mostly for Si, Ge and GaN, and no gate oxide or silicon nitride was checked.", "levels": "Passed in HSE06 and DD-r²SCAN, and missed in the other two. 55 of 57 were found, and missed by 0.13 eV on average (10% of the gap), and by up to 0.67. DD-r²SCAN's missed by 0.13, HISS's by 0.18 and r²SCAN's by 0.28. Differences within a host missed by 0.14 eV, which is 90% of their mean size, though those over 0.2 eV had the right sign in 93% of pairs. The only three in oxides (Ga₂O₃ and ZnO) were all about 0.4 eV too shallow (34 to 71% of their depth). HSE06's gaps of GaN and AlN are 8% too narrow, and the other hybrids' 5 to 16% too wide. Oxides' gaps may be further off.", "relaxation_energies": "Missed. 20 were too large by 0.17 eV on average (53% of the measured mean), as an offset and not a factor, and the other hybrids' were larger still. In GaN about 0.07 eV of that comes from how the measured ones are defined. Changes within a host were good to 28%, and those over 0.1 eV had the right sign in 96% of pairs. Ten phonon energies were 37% too low, largely as they leave out the ions beyond the cell.", "light": "Missed. All 16 energies were too low, by 0.45 eV on average (17%; DD-r²SCAN's missed by 12% and HISS's by 11%) and by up to 1.3 in ZnO, though changes over 0.2 eV within a host all had the right sign. Ten widths in GaN were within 11% on average, but their order was unreliable.", "cross_sections": "Missed badly. 30 of 44 got a value. The 16 that release under three times their relaxation energy were off by a median factor of 10, and by up to 10⁵. The other 14 were off by a median factor of about 6,000, and by up to 10¹⁰ or more, nearly all too low, as were all 7 at attractive centres.", "barriers": "Missed. The cross-sections' own had a value for only 11, which missed by 0.02 eV on average, or as much as their size. Of the 16 classical barriers on the curves, 8 were under 0.1 eV, and the rest were 0.12 to 2.3 eV. So a high barrier or a small cross-section here doesn't show that the real capture is slow."}, "known_error": "A random sample, of 69 levels of 25 defects, was repeated in HSE06 in a cell about twice as large, at one k-point. In gaps over 2 eV the levels moved by 0.3% of the gap on average, the relaxation energies by 1.5% of their mean and the barriers by 5% of theirs. In narrower gaps those were 1.3%, 7% and 27%, the last mostly in a few cases. Cross-sections typically moved under twofold, but at worst by over 10⁵ (in Ge). By the later, fuller set of those repeats, about one in nine distances between the minima, and one in seven Huang–Rhys factors, moved by 10% or more. Searching 26 crossings in all coordinates changed their barriers by about 20% of their mean, and lowered 5 by over 0.1 eV. In a small cell, VASP's HSE06 repeated 172 sums of the two relaxation energies to 0.3% of their mean in the wider gaps, and to 0.5% in the narrower. In one more it ended in another electronic state, and was 55% higher. A barrier that rests on an extended curve is rough. Searching 61 defects again, with three times the random moves, found a lower state at 7 of their 183 stable charges (4%).", "definitions": "Q is the mass-weighted distance along the straight line from the higher charge's minimum (x = 0) to the lower's (x = 1). A charge's relaxation energy is its energy at the other's structure above its own minimum. Its phonon energy is from the cell's curvature along Q about that minimum, and its Huang–Rhys factor counts the phonons in its relaxation. A barrier on the curves is the least classical energy at which the two states meet, with the carrier at its band's edge. Tunnelling or a crossing off the line can make a real activation energy far lower, and a repulsive centre's field adds to it. Marcus's is (released − λ)²/4λ, for the mean relaxation energy λ, where the two are within twofold. A capture is inverted if it releases more than the final charge's relaxation energy. Light's energies are vertical ones, between the level and that band's edge. They're given where they lie in the gap and both charges keep the carrier on the defect, and don't show that it glows. A width is at half height, for a Gaussian. It takes one vibration along the line for all those in the cell, and so is narrower than they would give wherever soft and stiff ones both take part. A cross-section is for direct capture by many phonons alone, into one final structure, and is the coefficient over √(3kT/m), with the density-of-states mass. It leaves out capture through excited or hydrogen-like states, other vibrations, Auger capture and light, so a real one can be far larger. The carrier is taken to be in its band, though many oxides trap holes by themselves. A host's atom between the sites, with an empty site beside it, has sometimes just swung aside by about 1 Å, with its bonds whole. A small v is a vacancy.", "notes_with_values_in_HSE06_unless_they_name_another_method": ["Some of these results are doubtful; see the notes after them."], "band_gap_eV": {"HSE06": 2.23, "DD-r²SCAN": 2.6, "HISS": 2.75, "r²SCAN": 1.72}, "level_above_valence_band_eV": {"HSE06": 0.44, "DD-r²SCAN": 0.59, "HISS": 0.66, "r²SCAN": 0.23}, "distance_between_the_minima_u½Å": {"HSE06": 0.99, "DD-r²SCAN": 1.05, "HISS": 1.19, "r²SCAN": 0.84}, "longest_move_of_an_atom_Å": {"HSE06": 0.22, "DD-r²SCAN": 0.23, "HISS": 0.26, "r²SCAN": 0.19}, "part_of_each_relaxation_energy_from_ions_beyond_the_cell_eV": 0.08, "states": [{"charge": 0, "net_spin_μB": 2, "structure_in_HSE06": "One Be lies on a 4-fold site of Si, with 4 C at 1.77 to 2.13 Å.", "relaxation_is_a_rough_one_from_an_extended_curve_in": "HSE06, DD-r²SCAN and r²SCAN", "relaxation_energy_eV": {"HSE06": 0.35, "DD-r²SCAN": 0.37, "HISS": 0.52, "r²SCAN": 0.21}, "phonon_energy_meV": {"HSE06": 48, "DD-r²SCAN": 49, "HISS": 52, "r²SCAN": 38}, "Huang_Rhys_factor": {"HSE06": 6.1, "DD-r²SCAN": 6.7, "HISS": 9.1, "r²SCAN": 4.2}}, {"charge": -1, "net_spin_μB": 1, "structure_in_HSE06": "One Be lies on a 4-fold site of Si, with 4 C at 1.82 to 2.31 Å.", "relaxation_energy_eV": {"HSE06": 0.48, "DD-r²SCAN": 0.56, "HISS": 0.78, "r²SCAN": 0.31}, "phonon_energy_meV": {"HSE06": 75, "DD-r²SCAN": 76, "HISS": 79, "r²SCAN": 68}, "Huang_Rhys_factor": {"HSE06": 6.1, "DD-r²SCAN": 7.0, "HISS": 9.5, "r²SCAN": 4.0}}], "electron_capture": {"reaction": "Be_Si(0) + e⁻ → Be_Si(-1)", "centre": "neutral", "energy_released_eV": {"HSE06": 1.79, "DD-r²SCAN": 2.02, "HISS": 2.09, "r²SCAN": 1.5}, "barrier_rests_on_an_extended_curve_in": "HSE06, DD-r²SCAN, HISS and r²SCAN", "barrier_on_the_curves_eV": {"HSE06": "0.7 to over 2.5, by where the extension begins", "DD-r²SCAN": "0.8 to over 2.5, by where the extension begins", "r²SCAN": "1.3 to over 2.5, by where the extension begins"}, "Marcus's_barrier_eV": {"HSE06": 1.14, "DD-r²SCAN": 1.27, "HISS": 0.8, "r²SCAN": 1.45}, "emitted_light_eV": {"HSE06": 1.3, "DD-r²SCAN": 1.45, "HISS": 1.31, "r²SCAN": 1.18}, "absorbed_light_that_frees_the_carrier_eV": {"HISS": 2.61}, "doubts_on_the_cross_section": "The coupling was taken at a minimum beyond the stretch over which the curves follow one orbital, so it may be another orbital's.", "direct_multiphonon_cross_section_at_300_K_cm²": {"HISS": 3.8e-20}, "in_HSE06": {"coupling_eV_per_u½Å": 0.02, "coupling_taken_at": "Be_Si(0)", "Sommerfeld_factor_at_300_K": 1.0}}, "hole_capture": {"reaction": "Be_Si(-1) + h⁺ → Be_Si(0)", "centre": "attractive", "energy_released_eV": {"HSE06": 0.44, "DD-r²SCAN": 0.59, "HISS": 0.66, "r²SCAN": 0.23}, "barrier_rests_on_an_extended_curve_in": "HSE06, DD-r²SCAN, HISS and r²SCAN", "barrier_on_the_curves_eV": {"HSE06": 0.01, "DD-r²SCAN": 0.05, "HISS": 0.02, "r²SCAN": 0.0}, "Marcus's_barrier_eV": {"HSE06": 0.0, "DD-r²SCAN": 0.01, "HISS": 0.0, "r²SCAN": 0.0}, "emitted_light_eV": {"HISS": 0.14}, "absorbed_light_that_frees_the_carrier_eV": {"HSE06": 0.92, "DD-r²SCAN": 1.15, "HISS": 1.44, "r²SCAN": 0.54}, "doubts_on_the_cross_section": "The coupling was taken at a minimum beyond the stretch over which the curves follow one orbital, so it may be another orbital's. A value over 2.5e-14 cm² passes what s-wave scattering allows at 300 K, so it only shows that the capture is very fast.", "direct_multiphonon_cross_section_at_300_K_cm²": {"HSE06": 3.4e-13, "DD-r²SCAN": 2.2e-13, "HISS": 3.8e-13, "r²SCAN": 3.4e-13}, "its_range_among_the_hybrids_in_decades": 0.2, "in_HSE06": {"coupling_eV_per_u½Å": 0.077, "coupling_taken_at": "Be_Si(0)", "Sommerfeld_factor_at_300_K": 11.0, "coefficient_at_300_K_cm³_per_s": 3e-06, "cross_section_cm²": {"150 K": 6.8e-13, "450 K": 2.3e-13}, "its_activation_energy_near_300_K_eV": -0.03}}, "agreement_between_methods": {"the_level_lies": {"in the gap's lower half": "HSE06, DD-r²SCAN, HISS and r²SCAN"}, "the_electron's_capture_is": {"inverted": "HSE06, DD-r²SCAN, HISS and r²SCAN"}, "the_hole's_capture_is": {"inverted": "HSE06, DD-r²SCAN, HISS and r²SCAN"}, "range_of_λ_among_the_hybrids_as_percent_of_its_mean": 46}, "atoms_in_HSE06": {"orbital_that_takes_the_carrier": "By Löwdin's projections at x = 0.5 and one k-point, which can make like atoms differ, it has 38% on C4 (mostly p), 8% on C2 (mostly p) and 8% on C1 (mostly p), and 9% on the half of the atoms that is furthest from the defect.", "bonds_and_near_distances_that_change_most_Å_from_0_to_-1": ["C4–Be1 2.127 → 1.822", "C3–Be1 2.127 → 2.307", "C1–Be1 1.775 → 1.822", "C2–Be1 1.775 → 1.822", "Si2–C2 1.875 → 1.847", "Si1–C1 1.875 → 1.847"], "columns": "atom | place at x = 0, in Å from the defect's middle | move to x = 1, in Å | moments at x = 0 and 1, in μB | Bader charges likewise", "nearest_atoms": ["Be1 | 0.00 0.00 0.00 | 0.07 -0.14 -0.14 | 0.12 0.05 | 1.64 1.65", "C1 | -0.86 1.10 -1.10 | -0.02 0.00 0.01 | 0.11 0.03 | -2.82 -2.87", "C2 | -0.86 -1.10 1.10 | -0.02 0.01 0.00 | 0.11 0.03 | -2.81 -2.87", "C3 | 1.36 1.15 1.16 | 0.04 0.03 0.03 | 0.42 0.48 | -2.42 -2.34", "C4 | 1.36 -1.16 -1.16 | -0.06 0.07 0.07 | 0.42 0.03 | -2.42 -2.87", "Si1 | -1.95 2.16 -0.01 | 0.00 -0.01 -0.01 | 0.02 0.00 | 2.85 2.85", "Si2 | -1.95 -0.01 2.17 | 0.00 -0.01 -0.01 | 0.02 0.00 | 2.85 2.86"]}, "curves_in_HSE06": {"columns": "x | Q in u½Å | the cell's energy in eV above its own minimum, of Be_Si(0) | of Be_Si(-1). Brackets mark a point that the curve leaves out, as one charge's electrons are changing their state there or before it, and a dash one that wasn't obtained.", "points": ["-2.89 | -2.85 | 2.594 | –", "-2.16 | -2.13 | 1.413 | –", "-1.44 | -1.42 | 0.611 | –", "-0.73 | -0.72 | 0.150 | (0.498)", "0.00 | 0.00 | 0.000 | (0.404)", "0.25 | 0.25 | 0.017 | 0.278", "0.50 | 0.49 | 0.065 | 0.137", "0.75 | 0.74 | 0.141 | 0.037", "1.00 | 0.99 | (0.229) | 0.000", "1.49 | 1.47 | (0.381) | 0.183", "1.87 | 1.84 | (0.799) | 0.645", "2.23 | 2.19 | (1.551) | 1.448", "2.56 | 2.52 | (2.703) | 2.657"]}, "host_crystal": {"primitive_cell_Å": ["2.1783 -2.1783 0.0000", "-2.1783 0.0000 -2.1783", "2.1783 2.1783 0.0000"], "supercell_matrix": [[-3, 0, 3], [-3, 0, -3], [-3, -6, -3]], "nearest_image_Å": 13.1, "means_over_directions_in_r²SCAN": {"optical_permittivity": 6.55, "static_permittivity": 9.86, "mean_longitudinal_optical_phonon_meV": 121}, "masses_of_one_band_and_valley_in_HSE06": {"electron": {"density_of_states": 0.32, "harmonic_mean": 0.28}, "hole": {"density_of_states": 1.7, "harmonic_mean": 0.46}}}, "notes_on_the_results": {"notes_with_values_in_HSE06_unless_they_name_another_method": ["In the search for starts Be_Si(0) had another spin within 0.1 eV, so its spin is undecided.", "In HSE06, DD-r²SCAN and r²SCAN the range of the electron's barrier includes an extension from a point at which two orbitals seem to mix, which tends to be too high.", "In HSE06, DD-r²SCAN and HISS the carrier changes its orbital on the defect between the minima. The curves keep to one orbital, so barriers beyond that change are less sure.", "In r²SCAN the curves leave out one or more points at or between the minima, from where the energy or slope breaks from their trend, so barriers beyond that are less sure."]}, "run_times": ["HSE06 relaxation and search for lower electronic states in our DFT code, 3 runs (216 atoms): 31 to 53 s each on one H100.", "HSE06 in our DFT code: both charges' relaxations, the points of both curves, and the searches for lower electronic states (216 atoms): 360 s on one H100.", "HSE06 relaxation of the perfect supercell, and band edges in the primitive cell, in our DFT code (216 atoms): 14 s on one H200.", "HSE06 electron–phonon couplings with the band edges in our DFT code (216 atoms): 90 s on one H100.", "DD-r²SCAN in our DFT code: both charges' relaxations, the points of both curves, and the searches for lower electronic states (216 atoms): 430 s on one H100.", "DD-r²SCAN relaxation of the perfect supercell, and band edges in the primitive cell, in our DFT code (216 atoms): 19 s on one H200.", "HISS in our DFT code: both charges' relaxations, the points of both curves, and the searches for lower electronic states (216 atoms): 473 s on one H100.", "HISS relaxation of the perfect supercell, and band edges in the primitive cell, in our DFT code (216 atoms): 27 s on one H200.", "r²SCAN in our DFT code: both charges' relaxations, the points of both curves, and the searches for lower electronic states (216 atoms): 1,726 s on 32 vCPUs (AMD EPYC 9755).", "r²SCAN relaxation of the perfect supercell, and band edges in the primitive cell, in our DFT code (216 atoms): 22 s on 32 vCPUs (AMD EPYC)."]}